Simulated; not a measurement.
{"formula": "Ba2Eu2BiAsO", "space_group": "I4mm", "property": "Bader charges", "method": {"name": "r²SCAN+rVV10, with Bader's analysis of the density", "program": "our DFT code", "known_error": "In our tests on over 100 crystals, our DFT code's and VASP's mean charges of an element differed by 0.01 e in the median, and by about 0.3 e at most, in perchlorates, where our DFT code's match a calculation with all the electrons."}, "notes": ["A Bader charge is not an oxidation state: in a salt it's usually smaller, and in an alloy it also counts how the atoms share the space.", "Our own script averages the atoms' charges, and gives any maximum of the density on a bond between two like atoms of a non-metal or metalloid to those atoms.", "Electrons between the atoms, as in an electride, count as an atom's unless the density has a maximum there.", "The values leave out spin–orbit coupling.", "The remaining notes are on the crystal's structure and ground state.", "r²SCAN can make the volume of a compound of divalent Eu 5% too small."], "caution": "The crystal's structure or ground state is in some doubt; see the notes after the results.", "structure": {"cell": {"a": 4.92, "c": 17.592}, "sites": [["Ba", "2a", 0, 0, 0], ["Ba", "2a", 0, 0, 0.3428], ["Eu", "4b", 0, 0.5, 0.1594], ["Bi", "2a", 0, 0, 0.7957], ["As", "2a", 0, 0, 0.54], ["O", "2a", 0, 0, 0.1553]], "relaxed_in": "r²SCAN+rVV10", "starting_structure": "a calculated one from the Open Quantum Materials Database"}, "values": {"mean_charges_e": {"Ba": 1.27, "Eu": 1.33, "Bi": -1.83, "As": -1.91, "O": -1.46}, "mean_basin_volumes_Å3": {"Ba": 30.7, "Eu": 20.3, "Bi": 52.0, "As": 43.8, "O": 15.1}}, "ground_state": {"method": "r²SCAN+rVV10", "program": "our DFT code", "energy_above_hull_meV_per_atom": 9, "magnetic_order": "ferromagnetic", "kind_of_order_is_decided_in_this_method": false}, "notes_on_the_results": {"notes": ["The remaining notes are on the crystal's structure and ground state.", "The magnetic order is undecided, since the lowest states are too close to rank with confidence.", "r²SCAN puts europium's filled 4f states too high, which often closes a gap, and then makes its magnetic order unreliable. In that functional the crystal's electrons nearly fill whole bands, so the real one may well be a semiconductor.", "Spin–orbit coupling takes the ground state's density of states at the Fermi level from 0.11 to 0.76 per eV per atom. So large a change may come from a sharp peak, and is then unreliable.", "r²SCAN+rVV10 can choose the wrong magnetic order in a metal."]}, "run_times": {"this_property": ["Our DFT code, r²SCAN+rVV10 single point with Bader charges (7 atoms, 392 k-points, spin-polarised): 52 s on 16 vCPUs (Intel Xeon)."]}}